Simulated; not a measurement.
{"formula": "Tl5PS4Br2", "space_group": "Amm2", "property": "relaxed structure and formation energy", "method": {"name": "r²SCAN+rVV10", "program": "our DFT code"}, "notes": ["The values with spin–orbit coupling rest on a further run, with no atom moved. All the others leave it out. In our tests on six compounds, our DFT code and VASP differed by 0.01 eV per atom on average in the coupling's effect on the formation energy.", "The hull is built from a list of measured and predicted phases of these elements, in the same method. Most of those were relaxed by a learned potential and then loosely by DFT, which in a few left the potential's cell as it was.", "Without spin–orbit coupling, which lowers free atoms of Tl, Pb, Bi and Po, the cohesive energy is too high.", "A label such as Tl1 counts that element's sites, in the structure's order.", "Our list of phases has no other structure of this formula, so none was compared.", "Without spin–orbit coupling, the gap in r²SCAN+rVV10 of a halide of Tl or Pb is typically about 10% too narrow.", "With spin–orbit coupling a gap in r²SCAN+rVV10 is usually too narrow, so it needn't be nearer the real one than the gap without."], "caution": "Some of these results are doubtful; see the notes after them.", "values": {"formation_energy_eV_per_atom": -0.609, "energy_above_hull_meV_per_atom": 50, "cohesive_energy_eV_per_atom": 3.16, "band_gap_eV": 1.55, "gap_is_direct": false, "least_direct_gap_eV": 1.63, "density_g_per_cm3": 6.18, "volume_Å3_per_atom": 30.04, "magnetic_order": "none", "formation_energy_with_spin_orbit_eV_per_atom": -0.546, "band_gap_with_spin_orbit_eV": 1.42, "least_direct_gap_with_spin_orbit_eV": 1.52, "dimensions_of_bonding": 3, "is_polar": true, "nearest_neighbours_Å": {"P–S": 2.05, "Tl–S": 3.06, "Tl–Br": 3.16}, "neighbours": {"Tl1": "4 Br (2 at 3.16 and 2 at 3.21 Å) and 2 S at 3.28 Å", "Tl2": "3 S (1 at 3.06, 1 at 3.13 and 1 at 3.19 Å), 2 Br at 3.31 Å and 1 Tl at 3.55 Å [1 more S at 3.80 Å]", "P": "4 S (2 at 2.05 and 2 at 2.06 Å)", "S1": "1 P at 2.05 Å and 3 Tl (2 at 3.13 and 1 at 3.28 Å)", "S2": "1 P at 2.06 Å and 4 Tl (2 at 3.06 and 2 at 3.19 Å)", "Br": "6 Tl (1 at 3.16, 1 at 3.21 and 4 at 3.31 Å)"}, "lowest_mixture_of_other_formulas": [{"formula": "Tl3PS4", "space_group": "Pnma", "share_of_atoms": 0.667, "formation_energy_eV_per_atom": -0.512, "structure_is_from": "the Materials Project"}, {"formula": "TlBr", "space_group": "Pm-3m", "share_of_atoms": 0.333, "formation_energy_eV_per_atom": -0.954, "structure_is_from": "the Materials Project"}], "energy_above_that_mixture_meV_per_atom": 50}, "structure": {"cell": {"a": 9.427, "b": 9.593, "c": 7.972}, "sites": [["Tl", "2a", 0, 0, 0], ["Tl", "8f", 0.268, 0.1849, 0.4226], ["P", "2b", 0.5, 0, -0.015], ["S", "4c", 0.3206, 0, 0.8393], ["S", "4e", 0.5, 0.1762, 0.1321], ["Br", "4d", 0, 0.2048, 0.6895]], "relaxed_in": "r²SCAN+rVV10", "before_relaxation": {"source": "a calculated one from the Alexandria database", "space_group": "Amm2", "cell": {"a": 9.667, "b": 9.84, "c": 8.442}, "sites": [["Tl", "2a", 0, 0, 0], ["Tl", "8f", 0.2703, 0.1947, 0.4769], ["P", "2b", 0.5, 0, 0.0523], ["S", "4c", 0.3261, 0, 0.9099], ["S", "4e", 0.5, 0.1734, 0.1894], ["Br", "4d", 0, 0.2402, 0.7326]]}}, "notes_on_the_results": {"notes": ["DFT reaches this structure both by itself and after a learned potential has taken the relaxation's first steps. No distortion of lower symmetry was looked for, except any that an order of spins or orbitals brings, so the crystal may be unstable against one.", "The crystal's relaxation moved far from the starting structure.", "Through its 2 S and 4 Br, Tl1 shares faces with 4 Tl, and corners with 12 Tl (Tl–Br–Tl 89 to 157°) and 2 P. Through its 3 S and 2 Br, Tl2 shares a face with 1 Tl, edges with 4 Tl and 1 P, and corners with 7 Tl (Tl–Br/S–Tl 89 to 164°) and 1 P. Through its 4 S, P shares edges with 4 Tl, and corners with 6 Tl.", "The formation energy is relative to hcp Tl, black P (measured enthalpies usually start from red P or else from white P, which lies higher), orthorhombic S₈ and solid Br₂.", "No moments survive from a start with parallel spins.", "The band gap is indirect, from the zone-boundary point k = (0, 1, 0) to the zone-boundary point k = (0.5, 1, 0). The least direct gap lies at the zone-boundary point k = (0.5, 1, 0). Here k is in the reciprocal axes of the conventional cell."], "on_the_method": {"known_error": "On compounds with a large volume per atom in our tests, it missed measured formation enthalpies by 0.06 eV per atom and volumes by 1.7% on average. Its competing phases and elements may have used any of our builds. Put on one zero, their energies agreed within 0.13 meV per atom in nine of ten, but about one magnetic run in fifty ended in another state."}}, "run_times": {"relaxation_and_ground_state": ["The learned potential PET-MAD, first guess at the structure, which DFT may not use (12 atoms): 20 s on 4 vCPUs (Intel Xeon).", "Our DFT code, r²SCAN+rVV10 single point, 3 runs (12 atoms): from 10 s (24 k-points) to 19 s (32 k-points, spin-polarised) on 4 vCPUs (Intel Xeon), summing to 47 s.", "Our DFT code, r²SCAN+rVV10 relaxation, 2 runs (12 atoms): 10 s (32 k-points, 8 steps) and 13 s (108 k-points, 2 steps) on 16 vCPUs (Intel Xeon).", "Our DFT code, r²SCAN+rVV10 relaxation, 2 runs (12 atoms): 15 s (24 k-points, 4 steps) and 18 s (16 k-points, 6 steps) on 4 vCPUs (Intel Xeon).", "Our DFT code, r²SCAN+rVV10 single point with band energies (12 atoms, 32 k-points, bands at 55 k-points): 10 s on 16 vCPUs (Intel Xeon).", "Our DFT code, r²SCAN+rVV10 single point with band energies (12 atoms, 32 k-points, bands at 15 k-points): 16 s on 4 vCPUs (Intel Xeon).", "Our DFT code, r²SCAN+rVV10+SOC single point with band energies, 2 runs (12 atoms, 24 k-points): 9 s (with a search for the band edges over many further k-points) and 16 s (bands at 8 k-points) on 16 vCPUs.", "Together these used 23 vCPU-minutes."]}}